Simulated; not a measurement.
{"formula": "K2YGaCl6", "space_group": "R3", "property": "relaxed structure and formation energy", "method": {"name": "r²SCAN+rVV10", "program": "dft"}, "notes": ["A learned potential took the relaxation's first steps, and DFT finished it. No distortion of lower symmetry was looked for, except any that an order of spins or orbitals brings, so the crystal may be unstable against one.", "The hull is built from a list of measured and predicted phases of these elements, in the same method. Most of those were relaxed by a learned potential and then loosely by DFT, which in a few left the potential's cell as it was.", "In our tests the cohesive energies of 22 transition metals missed by 0.4 eV per atom on average, and a compound carries its elements' errors in proportion.", "A label such as K1 counts that element's sites, in the structure's order.", "Our list of phases has no other structure of this formula, so none was compared.", "The gap of a halide in r²SCAN+rVV10 is typically 25 to 35% too narrow, by our tests."], "structure": {"cell": {"a": 7.576, "c": 18.361}, "sites": [["K", "3a", 0, 0, 0], ["K", "3a", 0, 0, 0.488], ["Y", "3a", 0, 0, 0.7107], ["Ga", "3a", 0, 0, 0.2187], ["Cl", "9b", 0.0136, 0.4069, 0.4529], ["Cl", "9b", 0.0772, 0.7051, 0.2894]], "relaxed_in": "r²SCAN+rVV10", "before_relaxation": {"source": "a calculated one from the Alexandria database", "space_group": "R3", "cell": {"a": 7.62, "c": 19.524}, "sites": [["K", "3a", 0, 0, 0], ["K", "3a", 0, 0, 0.4915], ["Y", "3a", 0, 0, 0.7056], ["Ga", "3a", 0, 0, 0.2147], ["Cl", "9b", 0.0153, 0.407, 0.4447], ["Cl", "9b", 0.0802, 0.7109, 0.2878]]}}, "values": {"formation_energy_eV_per_atom": -2.155, "energy_above_hull_meV_per_atom": 98, "cohesive_energy_eV_per_atom": 3.86, "band_gap_eV": 3.98, "gap_is_direct": false, "least_direct_gap_eV": 4.03, "density_g_per_cm3": 2.45, "volume_Å3_per_atom": 30.42, "magnetic_order": "none", "dimensions_of_bonding": 3, "is_polar": true, "nearest_neighbours_Å": {"Y–Cl": 2.63, "Ga–Cl": 2.89, "K–Cl": 3.08}, "neighbours": {"K1": "6 Cl (3 at 3.08 and 3 at 3.25 Å)", "K2": "6 Cl (3 at 3.10 and 3 at 3.24 Å)", "Y": "6 Cl (3 at 2.63 and 3 at 2.65 Å) [YCl₆ octahedron, angles 87 to 95°]", "Ga": "6 Cl (3 at 2.89 and 3 at 3.01 Å) [GaCl₆ octahedron, angles 85 to 101°]", "Cl1": "1 Y at 2.63 Å, 1 Ga at 3.01 Å and 2 K at 3.10 and 3.25 Å", "Cl2": "1 Y at 2.65 Å, 1 Ga at 2.89 Å and 2 K at 3.08 and 3.24 Å"}, "lowest_mixture_of_other_formulas": [{"formula": "K2YCl5", "space_group": "Pnma", "share_of_atoms": 0.622, "formation_energy_eV_per_atom": -2.572, "structure_is_from": "the Materials Project"}, {"formula": "KGaCl4", "space_group": "P2_1/c", "share_of_atoms": 0.2, "formation_energy_eV_per_atom": -1.789, "structure_is_from": "the Materials Project"}, {"formula": "KY2Cl7", "space_group": "P2_1/c", "share_of_atoms": 0.111, "formation_energy_eV_per_atom": -2.654, "structure_is_from": "the Materials Project"}, {"formula": "Ga", "share_of_atoms": 0.067}], "energy_above_that_mixture_meV_per_atom": 98}, "notes_on_the_results": {"notes": ["Through its 6 Cl, Y shares corners with 6 Ga. Through its 6 Cl, Ga shares corners with 6 Y. That count leaves out K.", "The formation energy is relative to bcc K, hcp Y (ferromagnetic in r²SCAN+rVV10, unlike the real metal; the moments lower that metal by about 40 meV per Y atom), α-Ga and Cl₂ molecules.", "No moments survive from a start with parallel spins.", "The band gap is indirect, from the zone-boundary point k = (0, 0, 1.5) to the zone-boundary point k = (0.5, 0, 0.5). The least direct gap lies at the zone-boundary point k = (0.5, 0, 0.5). Here k is in the reciprocal axes of the conventional cell."], "on_the_method": {"known_error": "On compounds with a large volume per atom in our tests, it missed measured formation enthalpies by 0.06 eV per atom and volumes by 1.7% on average. Its competing phases and elements may have used any of our builds. Put on one zero, their energies agreed within 0.13 meV per atom in nine of ten, but about one magnetic run in fifty ended in another state."}}, "run_times": {"relaxation_and_ground_state": ["The learned potential PET-MAD, first guess at the structure, which DFT may not use (10 atoms): 11 s on 4 vCPUs (Intel Xeon).", "r²SCAN+rVV10 single point (10 atoms, 3×3×3 k-mesh, spin-polarised): 16 s on 4 vCPUs (Intel Xeon).", "r²SCAN+rVV10 relaxation (10 atoms, 3×3×3 k-mesh, 7 steps): 25 s on 4 vCPUs (Intel Xeon).", "r²SCAN+rVV10 relaxation (10 atoms, 5×5×5 k-mesh, 2 steps): 7 s on 16 vCPUs (Intel Xeon).", "r²SCAN+rVV10 single point with band energies, 2 runs (10 atoms, 3×3×3 k-mesh): 8 s (bands at 10 k-points) and 16 s (bands at 42 k-points) on 4 vCPUs (Intel Xeon).", "Together these used 6.9 vCPU-minutes."]}}